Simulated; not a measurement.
{"formula": "Sr2MnPaS6", "space_group": "P2_1/c", "property": "band gap", "method": {"name": "HSE06, without phonons or spin–orbit coupling", "program": "dft", "known_error": "In our tests on 44 magnetic insulators of 3d metals, HSE06 missed the measured gap, mostly an edge of absorption, by 0.7 eV on average, and was usually too wide."}, "notes": ["The least direct gap is taken within one spin.", "Spin–orbit coupling, which is left out, splits the 5f bands of protactinium, and may change this gap markedly.", "HSE06's band edges were sought on its k-mesh, at points where the ground state's bands lie at or near their edges, and where its own levels pointed to a narrower gap. So a place that symmetry doesn't fix is usually taken from those bands, and is only rough.", "HSE06 can hold up moments and open a false gap in a compound that is really a metal, as many with one d electron or a mixed valence are.", "HSE06 with spin–orbit coupling isn't set up here for magnets.", "Coordinates of k are in the reciprocal axes of the conventional cell.", "The remaining notes are on the crystal's structure and ground state.", "Few compounds of Pa have been made, so a missing competing phase is likelier than usual.", "r²SCAN can give a metal moments that are too large, or that the real one lacks, and can choose the wrong order."], "caution": "The crystal's structure or ground state is in some doubt; see the notes after the results.", "structure": {"cell": {"a": 6.779, "b": 7.25, "c": 11.756, "beta": 124.81}, "sites": [["Sr", "4e", 0.2249, 0.0803, 0.7488], ["Mn", "2a", 0, 0, 0], ["Pa", "2d", 0.5, 0, 0.5], ["S", "4e", 0.1423, 0.1962, 0.4499], ["S", "4e", 0.2494, 0.6888, 0.4548], ["S", "4e", 0.3296, 0.0182, 0.2354]], "relaxed_in": "r²SCAN", "starting_structure": "a calculated one from the Alexandria database"}, "values": {"band_gap_eV": 0.52, "gap_type": "indirect", "valence_top_at": "zone-boundary point k = (0.5, 0, 0)", "conduction_bottom_at": "Γ", "least_direct_gap_eV": 0.79, "least_direct_gap_at": "near k = (0.28, 0.26, −0.31)", "band_gap_with_spin_orbit_eV": null}, "ground_state": {"method": "r²SCAN", "program": "dft", "energy_above_hull_meV_per_atom": 13, "band_gap_eV": 0.0, "band_gap_with_spin_orbit_eV": 0.0, "magnetic_order": "ferromagnetic", "kind_of_order_is_decided_in_this_method": false}, "notes_on_the_results": {"notes": ["Both edges belong to the majority spin.", "The structure was relaxed as a metal's, since r²SCAN leaves it no gap.", "The remaining notes are on the crystal's structure and ground state.", "The magnetic order is undecided, since the lowest states are too close to rank with confidence.", "The ground state's bands, in r²SCAN, touch or overlap only slightly, and that functional can close a real gap."]}, "run_times": {"this_property": ["HSE06 single point with band energies, 4 runs (20 atoms, 36 k-points, spin-polarised): from 5.9 min to 8.1 min (both of those: bands at 10 k-points) on 32 vCPUs, summing to 29 min.", "PBEsol+U single point, 2 runs (20 atoms, 8 k-points, spin-polarised): 21 to 27 s each on 4 vCPUs (Intel Xeon).", "PBEsol+U search for the lowest filling of the orbitals (20 atoms, 8 k-points, spin-polarised, light settings): 5.6 min on 4 vCPUs (Intel Xeon).", "Together these used 16 vCPU-hours."]}}